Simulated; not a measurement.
{"formula": "Hf4FeZn3", "space_group": "P4/mmm", "property": "magnetic ground state among collinear orders", "method": {"name": "r²SCAN", "program": "dft", "known_error": "On metals of V to Ni other than oxides and halides in our tests, it told rightly whether a magnet has a net moment or is an antiferromagnet in 82 of 96, made strong magnets' net moments 14% too large on average, and gave moments to 13 of 22 that have no magnetic order. Its competing phases and elements may have used any of our builds. Put on one zero, their energies agreed within 0.13 meV per atom in nine of ten, but about one magnetic run in fifty ended in another state."}, "notes": ["The moments are spins alone, and a site's is that within a sphere whose radius is about 0.4 of its atom's shortest bond.", "A label such as Hf1 counts that element's sites, in the structure's order.", "The values with spin–orbit coupling rest on a further run, with no atom moved and the spins started along c. All the others leave it out.", "r²SCAN puts the magnetic metals Cr, Fe and Co too low in energy beside many of their compounds, so one that has been made can seem unstable, most of all where that element is among its competing phases.", "Plain r²SCAN's moments in the antiferromagnetic metals that we tested were about right where the measured ones are large, but 1 to 2 μB too high where those are about 2 μB or less. Plain r²SCAN also gives moments, small or large, to many metals that have no magnetic order."], "caution": "Some of these results are doubtful; see the notes after them.", "values": {"magnetic_order": "antiferromagnetic", "kind_of_order_is_decided_in_this_method": false, "net_moment_μB_per_formula_unit": 0.0, "site_moments_μB": {"Hf1": [0.25, -0.25], "Hf2": [0.04, -0.04], "Fe": [1.6, -1.6]}, "with_spin_orbit": {"sizes_of_spin_moments_μB": {"Hf": {"from": 0.04, "to": 0.24}, "Fe": 1.64}}, "without_it_on_the_same_k_points": {"sizes_of_spin_moments_μB": {"Hf": {"from": 0.04, "to": 0.25}, "Fe": 1.63}}, "list_of_orders": [{"order": "the ground state's order (spins opposed in none of the Fe–Fe pairs at 3.25 Å and all at 13.05 Å)", "energy_meV_per_magnetic_atom": -2.0}, {"order": "spins opposed in none of the Fe–Fe pairs at 3.25 Å and half at 13.05 Å", "energy_meV_per_magnetic_atom": -0.5}, {"order": "parallel spins", "energy_meV_per_magnetic_atom": 0}, {"order": "spins opposed in 1/4 of the Fe–Fe pairs at 3.25 Å and none at 13.05 Å", "energy_meV_per_magnetic_atom": 100}, {"order": "spins opposed in all of the Fe–Fe pairs at 3.25 Å and none at 13.05 Å (1.2 μB on Fe)", "energy_meV_per_magnetic_atom": 225}]}, "structure": {"cell": {"a": 3.247, "c": 13.083}, "sites": [["Hf", "2g", 0, 0, 0.1155], ["Hf", "2g", 0, 0, 0.3725], ["Fe", "1c", 0.5, 0.5, 0], ["Zn", "1d", 0.5, 0.5, 0.5], ["Zn", "2h", 0.5, 0.5, 0.2452]], "relaxed_in": "r²SCAN", "starting_structure": "a calculated one from the Alexandria database"}, "ground_state": {"method": "r²SCAN", "program": "dft", "energy_above_hull_meV_per_atom": 17}, "notes_on_the_results": {"notes": ["By their coarse meshes of k-points, the list's energies can be several meV off.", "The magnetic order is undecided, since the lowest states are too close to rank with confidence. One of them has a net moment of 0.5 μB per formula unit, and the values are for another. Spins are parallel out to 12.99 Å, and opposed in all of the Fe–Fe pairs at 13.08 Å and in none at 13.39 Å. The spins form alternating (001) layers, 13.1 Å apart.", "This is the lowest state found from 14 collinear starts. The list's distances and energies, per Fe, are from rougher runs with fewer k-points, on the structure relaxed from parallel spins. With the two compared states relaxed and with the full k-points, this state lies 0.4 meV per Fe below parallel spins. The list leaves out further states, from +139 up."]}}